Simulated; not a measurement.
{"property": "adsorption energy", "adsorbate": "CO", "adsorbate_name": "carbon monoxide", "adsorbate_formula": "CO", "surface": "a free monolayer of MoSe₂", "series": ["Adsorption of CO on layered materials, changing the material"], "definition": "The energy of the slab with one adsorbate, less those of the relaxed clean slab and the free adsorbate, so that a negative one means binding. It has no zero-point, thermal or spin–orbit term.", "method": "Plane-wave PAW DFT, with a dipole correction and Gaussian smearing of 0.01 eV, extrapolated to none. r²SCAN+rVV10 relaxed the slabs at a cutoff of 570 eV with a shifted 2×2 mesh. rev-vdW-DF2, RPBE-D3, HSE06-D3 and ωB97M-V are self-consistent single points on those structures, at 510 eV (570 for ωB97M-V). D3 is the dftd3 library's, with zero damping for RPBE and Becke–Johnson damping for HSE06. The free adsorbate is in a box, at Γ. The DFT code's cutoffs are the middle of a smooth edge, and its single points have its search for lower electronic states. The slab's runs have no spin, and that with the adsorbate was tested for a magnetic state.", "slab": "The sheet has the bulk crystal's lattice, and one atom is held so that it can't drift. Its cell has 32 Se and 16 Mo, and one adsorbate on one side, which is 0.66 per nm².", "search": "The learned potential PET-MAD with D3 proposed poses from 80 starts and 24 further moves. DFT took a few steps in 10 trials, and went on to relax 4. The search was for the whole molecule, and didn't look for its reactions, whose products may lie much lower. Starts were put in contact, so a barrier may lie between the gas and a structure here.", "known_errors": "Against 9 measured energies of hydrocarbons, N₂ and CO on graphite or graphene, r²SCAN+rVV10 passed our check. It missed them by 0.01 eV on average (3% of their mean), and changes between like cases by 0.02 eV (7%). The other methods' errors in the energies were 6% in rev-vdW-DF2 and 6% in RPBE-D3. No other layered crystal was checked, so this case counts as unchecked. In 76 adsorptions of molecules on silicon and, less often, its oxide and nitride, mostly weak ones, the mean differences from our values corrected to CCSD(T) were 8% (0.05 eV) for r²SCAN+rVV10, 10% for rev-vdW-DF2, 12% for ωB97M-V, 15% for RPBE-D3 and 17% for HSE06-D3. In 70 random cases, two searches that were at least as thorough as this one differed by over 0.05 eV in five (by up to 1.2 eV, or about 50%), and in a sixth only one of them found a minimum with the molecule whole. So a lower structure is missed in a few per cent or more. In 25 cases, 1.3 to 2 times the area moved the energy by 0.02 eV on average (1%), and 0.19 at most. In 27 cases on nine crystalline faces, a slab half as thick again moved it by 0.01 eV on average (1%) and 0.08 at most, but on rutile TiO₂(110) the thickness moved it by up to 0.3 eV (12%).", "adsorption_energy_eV": {"r²SCAN+rVV10": -0.11, "rev-vdW-DF2": -0.1, "RPBE-D3": -0.14, "HSE06-D3": -0.17, "ωB97M-V": -0.12}, "agreement": "The 5 functionals agree on the sign. They span 0.07 eV, or 64% of r²SCAN+rVV10's value.", "in_r²SCAN+rVV10": {"geometry": {"about": "A bond here is a distance within 0.4 Å of the sum of two covalent radii, or 0.3 Å with H.", "binding": "No atom of it is within bonding distance of the surface, and it has no ordinary hydrogen bond.", "pair_that_comes_nearest_to_a_bond_ang": {"adsorbate C to surface Se": 3.58}, "height_of_its_lowest_C_over_the_outermost_Se_ang": 3.2, "its_most_changed_bonds_free_and_adsorbed_ang": {"C–O": [[1.126, 1.127]]}, "largest_move_in_the_slab_but_for_H_ang": {"Se": 0.0}, "shortest_distance_to_its_periodic_images_ang": 12.26}, "parts_of_the_energy_eV": {"straining_the_slab": 0.0, "straining_the_adsorbate": 0.0, "joining_the_two_in_those_shapes": -0.11}, "rVV10's_term_within_the_whole_eV": -0.08, "bader_charges_e": {"net_on_the_adsorbate's_atoms": -0.01}, "dipole_of_the_free_adsorbate_debye": 0.18, "shift_of_the_vacuum_level_on_adsorption_eV": -0.01, "vibrations": {"about": "Harmonic and unscaled. The slab is fixed. Modes against the surface are rough, and those under 100 cm⁻¹ aren't listed.", "free_per_cm": [2196], "adsorbed_per_cm": [2185], "change_of_zero_point_energy_on_adsorption_eV": 0.01}, "structure": {"about": "In Å, from the slab's nearest atom, with z along the outward normal.", "cell_ang": [[13.222, 0.0, 0.0], [-6.611, 11.45, 0.0], [0.0, 0.0, 20.0]], "adsorbate": ["C 1.62 -0.04 3.20", "O 1.59 1.07 3.37"], "nearest_atoms_of_the_slab": ["Se 0.00 0.00 0.00", "Se 3.31 0.00 0.00", "Se 1.66 2.86 0.00", "Se 1.66 -2.86 0.00", "Mo 1.66 0.96 -1.65", "Se -1.65 2.86 0.00", "Se 4.96 2.86 0.00", "Se -1.65 -2.86 0.00", "Se 4.96 -2.86 0.00", "Mo 0.00 -1.91 -1.65"]}}, "orbital_levels_from_the_vacuum_eV": {"about": "A thin slab's edges differ from a thick crystal's, and may be those of either face. An empty level within 1.2 eV of the vacuum is left out.", "r²SCAN+rVV10": {"clean_slab_over_the_whole_zone": {"highest_filled": -5.58, "lowest_empty": -4.02}, "free_adsorbate": {"highest_filled": -9.43, "lowest_empty": -1.61}, "with_the_adsorbate_on_the_mesh": {"highest_filled": -5.62, "lowest_empty": -3.96, "shares_of_those_on_the_adsorbate": [0.0, 0.0]}}, "HSE06": {"clean_slab_over_the_whole_zone": {"highest_filled": -5.73, "lowest_empty": -3.82}, "free_adsorbate": {"highest_filled": -10.32}, "with_the_adsorbate_on_the_mesh": {"highest_filled": -5.77, "lowest_empty": -3.76, "shares_of_those_on_the_adsorbate": [0.0, 0.0]}}}, "runs_below": "They are those on the slab with its adsorbate, and any that ran out of memory. The references' had like inputs, and are left out with their warnings. The first steps were stopped after six on purpose, which the DFT code can call a failure.", "run_times": ["search for poses with the learned potential PET-MAD-S 1.6.0 and D3 (50 atoms): 402 s on 16 vCPUs (AMD EPYC).", "r²SCAN+rVV10 first steps from several poses in the DFT code, 3 runs (50 atoms): 276 to 1,762 s each on 8 vCPUs (AMD EPYC, Intel Xeon).", "r²SCAN+rVV10 relaxation, 4 runs (50 atoms): 51 to 190 s each on 8 vCPUs (AMD EPYC).", "r²SCAN+rVV10 forces at displaced structures, for vibrations, in the DFT code (50 atoms): 626 s on 8 vCPUs (AMD EPYC).", "r²SCAN+rVV10 single point, 2 runs (50 atoms): 1,083 to 1,234 s each on 8 vCPUs (Intel Xeon).", "rev-vdW-DF2 and RPBE single points (50 atoms): 102 s on 8 vCPUs (Intel Xeon).", "run in the DFT code that needed more memory, 2 runs: 507 to 3,392 s each on 8 vCPUs (AMD EPYC, Intel Xeon).", "HSE06 single point (50 atoms): 424 s on 16 vCPUs (AMD EPYC).", "ωB97M-V single point (50 atoms): 5,292 s on 16 vCPUs (Intel Xeon)."]}